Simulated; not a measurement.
{"formula": "Ca2CuAu3Ge4", "space_group": "P-4m2", "property": "relaxed structure and formation energy", "method": {"name": "r²SCAN", "program": "our DFT code", "known_error": "On alloys and other crystals with few anions or none in our tests, it missed measured formation enthalpies by 0.05 eV per atom and volumes by 1.5% on average. Its competing phases and elements may have used any of our builds. Put on one zero, their energies agreed within 0.13 meV per atom in nine of ten, but about one magnetic run in fifty ended in another state."}, "notes": ["A learned potential took the relaxation's first steps, and DFT finished it. No distortion of lower symmetry was looked for, except any that an order of spins or orbitals brings, so the crystal may be unstable against one.", "The values with spin–orbit coupling rest on a further run, with no atom moved. All the others leave it out. In our tests on six compounds, our DFT code and VASP differed by 0.01 eV per atom on average in the coupling's effect on the formation energy.", "The hull is built from a list of measured and predicted phases of these elements, in the same method. Most of those were relaxed by a learned potential and then loosely by DFT, which in a few left the potential's cell as it was.", "In our tests the cohesive energies of 22 transition metals missed by 0.4 eV per atom on average, and a compound carries its elements' errors in proportion.", "The states at the Fermi level are averaged over about 0.1 eV.", "A label such as Au1 counts that element's sites, in the structure's order.", "The formation energy is relative to fcc Ca, fcc Cu, fcc Au and diamond Ge.", "Our list of phases has no other structure of this formula, so none was compared."], "structure": {"cell": {"a": 4.253, "c": 10.93}, "sites": [["Ca", "2g", 0, 0.5, 0.2356], ["Cu", "1a", 0, 0, 0], ["Au", "1b", 0.5, 0.5, 0], ["Au", "2g", 0, 0.5, 0.6441], ["Ge", "1c", 0.5, 0.5, 0.5], ["Ge", "1d", 0, 0, 0.5], ["Ge", "2g", 0, 0.5, 0.8721]], "relaxed_in": "r²SCAN", "before_relaxation": {"source": "a calculated one from the Alexandria database", "space_group": "P-4m2", "cell": {"a": 4.318, "c": 11.035}, "sites": [["Ca", "2g", 0, 0.5, 0.235], ["Cu", "1a", 0, 0, 0], ["Au", "1b", 0.5, 0.5, 0], ["Au", "2g", 0, 0.5, 0.6443], ["Ge", "1c", 0.5, 0.5, 0.5], ["Ge", "1d", 0, 0, 0.5], ["Ge", "2g", 0, 0.5, 0.8727]]}}, "values": {"formation_energy_eV_per_atom": -0.429, "energy_above_hull_meV_per_atom": 58, "cohesive_energy_eV_per_atom": 3.81, "band_gap_eV": 0.0, "states_at_fermi_level_per_eV_per_atom": 0.33, "unenhanced_sommerfeld_coefficient_mJ_per_K2_per_mol_of_atoms": 0.79, "density_g_per_cm3": 8.61, "volume_Å3_per_atom": 19.77, "magnetic_order": "none", "formation_energy_with_spin_orbit_eV_per_atom": -0.447, "band_gap_with_spin_orbit_eV": 0.0, "states_at_fermi_level_with_spin_orbit_per_eV_per_atom": 0.34, "dimensions_of_bonding": 3, "is_polar": false, "nearest_neighbours_Å": {"Au–Ge": 2.49, "Cu–Ge": 2.54, "Ca–Ge": 3.23}, "neighbours": {"Ca": "8 Ge (4 at 3.23 and 4 at 3.59 Å), 6 Au (4 at 3.28 and 2 at 3.34 Å) and 2 Cu at 3.34 Å [1 more Ge at 3.97 Å]", "Cu": "4 Ge at 2.54 Å, 4 Au at 3.01 Å and 4 Ca at 3.34 Å", "Au1": "4 Ge at 2.54 Å, 4 Cu at 3.01 Å and 4 Ca at 3.34 Å", "Au2": "5 Ge (1 at 2.49 and 4 at 2.65 Å) and 4 Ca at 3.28 Å", "Ge1 and Ge2": "4 Au at 2.65 Å, 4 Ge at 3.01 Å and 4 Ca at 3.59 Å [distorted cuboctahedron]", "Ge3": "3 Au (1 at 2.49 and 2 at 2.54 Å), 2 Cu at 2.54 Å and 4 Ca at 3.23 Å"}, "lowest_mixture_of_other_formulas": [{"formula": "CaAuGe", "space_group": "Pnma", "share_of_atoms": 0.5, "formation_energy_eV_per_atom": -0.788, "structure_is_from": "the Materials Project"}, {"formula": "Ge", "share_of_atoms": 0.211}, {"formula": "Ca3Au9Ge2", "space_group": "Pnnm", "share_of_atoms": 0.156, "formation_energy_eV_per_atom": -0.557, "structure_is_from": "the Materials Project"}, {"formula": "Cu3Au", "space_group": "Pm-3m", "share_of_atoms": 0.133, "formation_energy_eV_per_atom": -0.041, "structure_is_from": "the Materials Project"}], "energy_above_that_mixture_meV_per_atom": 58}, "notes_on_the_results": {"notes": ["No lower state came from starting with parallel spins."]}, "run_times": {"relaxation_and_ground_state": ["The learned potential PET-MAD, first guess at the structure, which DFT may not use (10 atoms): 14 s on 4 vCPUs (AMD EPYC).", "Our DFT code, r²SCAN single point, 5 runs (10 atoms): from 12 s (196 k-points, light settings) to 27 s (432 k-points) on 4 vCPUs (AMD EPYC), summing to 93 s.", "Our DFT code, r²SCAN relaxation, 2 runs (10 atoms): 13 s (196 k-points, 5 steps) and 20 s (432 k-points, 6 steps) on 16 vCPUs (AMD EPYC).", "Our DFT code, r²SCAN single point with band energies (10 atoms, 256 k-points, bands at 121 k-points): 19 s on 16 vCPUs (AMD EPYC).", "Our DFT code, r²SCAN single point with density of states (10 atoms, 147 k-points, 1,176-point k-mesh for the density of states): 15 s on 16 vCPUs (AMD EPYC).", "Our DFT code, r²SCAN+SOC single point with density of states (10 atoms, 147 k-points, 1,176-point k-mesh for the density of states): 53 s on 16 vCPUs (AMD EPYC).", "Together these used 39 vCPU-minutes."]}}